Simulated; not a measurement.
{"formula": "CoRhAsO6", "space_group": "P-31c", "property": "magnetic moments under pressure", "method": {"name": "r²SCAN+U (U = 2.3 eV on Co), from cells of slightly less and more volume with the shape and atoms relaxed, at 0 K", "program": "dft", "known_error": "In our tests of r²SCAN on three strongly magnetic metals, the net moment's fall with pressure was within 12% of the measured one in two of them, but three times too small in YFe₂, and in 29 crystals whose d ln m/d ln V was 1 or more, another meta-GGA found no magnetic order in half, and typically differed by a factor of two in the rest."}, "notes": ["The remaining notes are on the crystal's structure and ground state.", "r²SCAN+U can choose the wrong magnetic order, or give one to a crystal that really has none."], "caution": "The crystal's structure or ground state is in some doubt; see the notes after the results.", "values": {"log_moment_slope_with_log_volume": 0.01, "hydrostatic_bulk_modulus_GPa": 146}, "structure": {"cell": {"a": 4.949, "c": 8.677}, "sites": [["Co", "2b", 0, 0, 0], ["Rh", "2c", "1/3", "2/3", 0.25], ["As", "2d", "2/3", "1/3", 0.25], ["O", "12i", 0.0184, 0.3606, 0.6342]], "relaxed_in": "r²SCAN+U (U = 2.3 eV on Co)", "starting_structure": "a calculated one from the Alexandria database"}, "ground_state": {"method": "r²SCAN+U", "program": "dft", "energy_above_hull_meV_per_atom": 78, "magnetic_order": "ferromagnetic", "kind_of_order_is_decided_in_this_method": false}, "notes_on_the_results": {"notes": ["With 2% less and more volume (steps of 0.02 in ln V), and the shape and atoms relaxed, in the same magnetic order, the pressure changes by +3.08 and −2.78 GPa, which is a bulk modulus of 146 GPa. Each 1% of volume changes a by 0.17% and c by 0.65%.", "The integral of the spin density's size, which is 0.57 μB per atom, changes by −0.03% when squeezed and by +0.03% when stretched, so d ln m/d ln V is 0.01. The net moment doesn't change.", "The remaining notes are on the crystal's structure and ground state.", "The magnetic order is undecided, since the lowest states are too close to rank with confidence.", "The Co and Rh ions lie on a symmetry axis and, by a rough count from the net moment, may have their d level partly filled, and no run started from a Jahn–Teller distortion that alternates from ion to ion. So r²SCAN+U could have missed a gap that needs such a distortion, or an order of the orbitals or charges.", "The crystal comes out as a metal with its U, which suits insulators: a U favours moments, and an order of charges or orbitals that would open a gap can be missed.", "The ground state leaves out spin–orbit coupling, which is strong on Rh, and can change or remove the moments, and with them the order and any gap."]}, "run_times": {"this_property": ["r²SCAN+U relaxation in a fixed cell, 5 runs (18 atoms, 600 k-points, spin-polarised): from 23 s (1 step) to 40 s (3 steps) on 16 vCPUs (AMD EPYC), summing to 2.6 min."]}}